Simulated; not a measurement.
{"formula": "ZnIn2Se4", "space_group": "I-42m", "property": "band gap", "method": {"name": "HSE06, without phonons or spin–orbit coupling, but for the values that name the coupling", "program": "dft", "known_error": "In our tests on 150 semiconductors to which it gave 1 to 4 eV, HSE06 missed the measured gap by 0.3 eV on average, and was up to about 1 eV too narrow in ionic ones."}, "notes": ["The change that spin–orbit coupling makes to the gap is from HSE06 made self-consistent with it.", "In our tests on 16 gaps under 4 eV, HSE06 with the coupling was 0.2 eV narrower than measured on average, and it can be 1 eV narrower in an ionic crystal."], "values": {"band_gap_eV": 1.81, "gap_type": "direct", "valence_top_at": "Γ", "conduction_bottom_at": "Γ", "least_direct_gap_eV": 1.81, "band_gap_with_spin_orbit_eV": 1.66, "least_direct_gap_with_spin_orbit_eV": 1.66}, "measured": ["Measured on Zn(InSe2)2 (I-42m): band gap 1.82 eV (film, 293 K, optical absorption).", "Measured on ZnIn2Se4 (I-42m): band gap 2.0 eV (film, 295 K, optical absorption)."], "structure": {"cell": {"a": 5.763, "c": 11.343}, "sites": [["Zn", "2a", 0, 0, 0], ["In", "4d", 0, 0.5, 0.25], ["Se", "8i", 0.238, 0.238, 0.3918]], "relaxed_in": "r²SCAN+rVV10", "starting_structure": "a calculated one from the Alexandria database"}, "ground_state": {"method": "r²SCAN+rVV10", "program": "dft", "energy_above_hull_meV_per_atom": 0, "band_gap_eV": 1.34, "magnetic_order": "none"}, "run_times": {"this_property": ["HSE06 single point with band energies (7 atoms, 75 k-points, bands at 3 k-points): 21 s on 16 vCPUs (AMD EPYC).", "r²SCAN+SOC single point with band energies (7 atoms, 32 k-points, with a search for the band edges over many further k-points): 11 s on 16 vCPUs (AMD EPYC).", "HSE06+SOC single point (7 atoms, 75 k-points): 89 s on 16 vCPUs (AMD EPYC).", "r²SCAN single point, 2 runs (7 atoms): 7 s (75 k-points) and 9 s (200 k-points) on 4 vCPUs (AMD EPYC).", "r²SCAN single point with band energies, 2 runs (7 atoms, 75 k-points): 9 s (bands at 13 k-points) and 13 s (bands at 49 k-points) on 4 vCPUs (AMD EPYC).", "Together these used 35 vCPU-minutes."]}}